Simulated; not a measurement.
{"formula": "Ba3ScGa2O8", "space_group": "C2/m", "property": "a calculation that gave no result", "of": {"calculation": "a fit to the energies of spin orders", "settings": {"transition": "Curie"}}, "method": {"name": "a fit to the energies of spin orders, for the crystal as relaxed in r²SCAN", "program": "The DFT code for the ground state"}, "notes": ["The remaining notes are on the crystal's structure and ground state.", "Where the moments lie on non-metals, the gap in r²SCAN can be far narrower than a hybrid functional's.", "r²SCAN can choose the wrong magnetic order, or give one to a crystal that really has none."], "caution": "Some of these results are doubtful; see the notes after them.", "structure": {"cell": {"a": 10.1, "b": 5.796, "c": 7.427, "beta": 93.19}, "sites": [["Ba", "2a", 0, 0, 0], ["Ba", "4i", 0.3325, 0, 0.3419], ["Sc", "2c", 0, 0, 0.5], ["Ga", "4i", 0.3398, 0, 0.7684], ["O", "4i", 0.1609, 0, 0.7054], ["O", "4i", 0.3854, 0, 0.0106], ["O", "8j", 0.0906, 0.2464, 0.3423]], "relaxed_in": "r²SCAN", "starting_structure": "a calculated one from the Alexandria database"}, "ground_state": {"method": "r²SCAN", "program": "dft", "energy_above_hull_meV_per_atom": 60, "magnetic_order": "ferromagnetic", "kind_of_order_is_decided_in_this_method": false}, "notes_on_the_results": {"notes": ["Those differ slightly, which adds to the error of any difference between the runs, and can by itself fail a check.", "The calculation in r²SCAN gave no ordering temperature. The couplings were to be fitted to the energies of collinear orders. 12 runs were made, in cells of up to 56 atoms, of which 6 are left out, for moments that changed their sizes or directions. The k-meshes have 12 to 24 points. That leaves too few to fix the couplings, so there are no values. Spins that turn over or change size with their order don't follow a Heisenberg model.", "The remaining notes are on the crystal's structure and ground state.", "The crystal's relaxation began in space group P-3m1 with 14 atoms in the primitive cell, and didn't keep that symmetry.", "The magnetic order is undecided, since the lowest states are too close to rank with confidence.", "The gap depends on the order: in r²SCAN and on the same k-points, another state, with opposed spins and no net moment, has a gap that is 0.12 eV wider."]}, "run_times": {"this_calculation": ["r²SCAN single point, 12 runs (spin-polarised): from 15 s (28 atoms, 24 k-points) to 2.0 min (56 atoms, 12 k-points) on 16 vCPUs (AMD EPYC), summing to 11 min.", "r²SCAN single point, 6 runs (spin-polarised): from 7 s (28 atoms, 24 k-points) to 19 s (56 atoms, 12 k-points) on 16 vCPUs (AMD EPYC), summing to 71 s.", "Together these used 3.1 vCPU-hours."]}}